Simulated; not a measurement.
{"formula": "C12H34Cl2N4O2P2Pt", "space_group": "P-1", "property": "refractive index and optical absorption", "method": {"name": "r²SCAN+rVV10 by independent particles, moved to HSE06's gap, without excitons, local fields, phonons or spin–orbit coupling", "program": "dft", "known_error": "In our tests on three crystals of molecules or rare-gas atoms the refractive index was 6 to 9% too high, partly because their relaxed cells are denser than the measured ones."}, "notes": ["If p, d or f levels of Pt form a band edge, spin–orbit coupling mixes them, which can brighten a weak or forbidden transition, though not one that parity forbids, and can shrink the spread between polarisations.", "If this gap lies between the filled and the empty d levels of Pt, excitations within that shell can absorb light far below it.", "The onsets rest on HSE06's gap, which is too narrow in such crystals, and leave out excitons, which lower a real edge and so take back much of that error, or reverse it. In our two tests, that gap lay 0.3 and 0.4 eV above the measured edge of absorption.", "Coordinates of k are in the reciprocal axes of the conventional cell.", "The remaining notes are on the crystal's structure and ground state.", "In a crystal of molecules, the gap in r²SCAN+rVV10 was typically 35 to 45% narrower than by G₀W₀ in our tests."], "caution": "Some of these results are doubtful; see the notes after them.", "values": {"refractive_index_at_long_wavelengths": 1.69, "electronic_permittivity": 2.84, "refractive_index_at_589_nm": 1.71, "refractive_index_at_589_nm_by_polarisation": {"at 37° from b": 1.69, "at 24° from c": 1.72, "at 58° from b": 1.72}, "birefringence_at_long_wavelengths": 0.032, "birefringence_at_589_nm": 0.031, "abbe_number": 42, "onset_of_direct_absorption_at_1_per_μm_eV": 5.51, "onset_above_band_gap_eV": 0.04, "onset_of_direct_absorption_at_10_per_μm_eV": 5.63, "direct_absorption_at_589_nm_per_μm": 0, "efficiency_of_an_ideal_solar_cell_0.5_μm_thick_by_direct_absorption_percent": 0.0}, "structure": {"cell": {"a": 8.007, "b": 8.379, "c": 9.493, "alpha": 109.66, "beta": 107.46, "gamma": 105.07}, "sites": [["N", "2i", 0.3373, 0.3624, 0.1969], ["N", "2i", 0.3975, 0.1603, 0.0283], ["H", "2i", 0.0142, 0.2434, 0.652], ["H", "2i", -0.0053, 0.3643, 0.3373], ["H", "2i", 0.1639, 0.1363, 0.7245], ["H", "2i", 0.1333, 0.5729, 0.4348], ["H", "2i", 0.1666, 0.6627, 0.0646], ["H", "2i", 0.1697, 0.3439, 0.8669], ["H", "2i", 0.1866, 0.2064, 0.4431], ["H", "2i", 0.2833, 0.7475, 0.2832], ["H", "2i", 0.2634, 0.4082, 0.2616], ["H", "2i", 0.295, 0.0648, 0.5047], ["H", "2i", 0.3034, 0.683, 0.8666], ["H", "2i", 0.3791, 0.8712, 0.1852], ["H", "2i", 0.3601, 0.0486, 0.9205], ["H", "2i", 0.3921, 0.1939, 0.4105], ["H", "2i", 0.3692, 0.5297, 0.6437], ["H", "2i", 0.4312, 0.3997, 0.7497], ["H", "2i", 0.4477, 0.6172, 1.0008], ["Pt", "1a", 0, 0, 0], ["C", "2i", 0.0792, 0.2145, 0.7543], ["C", "2i", 0.2479, 0.7869, 0.1828], ["C", "2i", 0.2667, 0.1884, 0.0821], ["C", "2i", 0.2611, 0.117, 0.4132], ["C", "2i", 0.4373, 0.6661, 0.9061], ["C", "2i", 0.4609, 0.5389, 0.7605], ["P", "2i", 0.1066, 0.9222, 0.2123], ["O", "2i", 0.0921, 0.46, 0.3343], ["Cl", "2i", 0.2352, 0.8341, 0.6494]], "relaxed_in": "r²SCAN+rVV10", "starting_structure": "a measured one from the Crystallography Open Database"}, "ground_state": {"method": "r²SCAN+rVV10", "program": "dft", "energy_above_hull_meV_per_atom": 125, "magnetic_order": "none"}, "notes_on_the_results": {"notes": ["Every transition is moved up by 1.01 eV, which makes the least direct gap 5.51 eV, as in HSE06. The band gap in HSE06 is 5.47 eV, and without phonons nothing is absorbed between the two.", "The transition across r²SCAN+rVV10's least direct gap, at a point near k = (−0.3, 0.18, 0.28), is weak: its Kane energy 2|p|²/m is 0.26 eV, as a mean over polarisations. The first transition at that point whose mean Kane energy is 1 eV or more lies 1.34 eV higher.", "Some polarisation reaches 1 per μm at 5.51 eV, and at 6.07 eV all of them do, a spread of 0.56 eV. The first polarisation lies at 53° from b and the last at 40° from a, 87° apart.", "Up to 13 eV, the mean ε₂, smoothed by 0.1 eV, has peaks of 1.0 at 5.8 eV, 2.9 at 7.4 eV, 1.7 at 8.1 eV and 3.2 at 11.5 eV.", "Spin–orbit coupling, which is left out, narrows the least direct gap by 0.10 eV, and may move the onsets by as much.", "The remaining notes are on the crystal's structure and ground state.", "Its volume ends 5% smaller than in the measured structure from which it began. The calculation leaves out thermal and zero-point expansion."]}, "run_times": {"this_property": ["HSE06 single point with band energies (57 atoms, 12 k-points, bands at 6 k-points): 31 s on 16 vCPUs (AMD EPYC).", "r²SCAN+rVV10 single point with independent-particle optics (57 atoms, 36 k-points, 215 bands, k·p interpolation between the k-points): 37 s on 16 vCPUs (AMD EPYC).", "r²SCAN+rVV10 single point with independent-particle optics (57 atoms, 36 k-points, 1 k-point for the optics, 95 empty bands): 27 s on 16 vCPUs (AMD EPYC).", "Together these used 25 vCPU-minutes."]}}